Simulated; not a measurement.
{"formula": "Mg4PtCu2", "space_group": "R-3m", "property": "plasma frequency and Fermi velocity", "method": {"name": "r²SCAN", "program": "The DFT code and BoltzTraP2 26.3.1", "known_error": "In our tests on 28 metals, its plasma frequencies missed the measured ones by 13% in the median and were mostly too high, most of all in the magnets Fe and FeSn, at 1.7 and 2.6 times the measured."}, "notes": ["BoltzTraP2 interpolated the bands from 1248 irreducible k-points. The sums over the Fermi surface are at 300 K, without spin–orbit coupling. The plasma frequency is Drude's, unscreened. All electrons are taken to have one mean free path λ, which isn't calculated. Correlations that make electrons heavier are left out."], "values": {"plasma_frequency_eV": 5.91, "rms_fermi_velocity_1e5_m_per_s": 7.98, "resistivity_times_mean_free_path_1e-16_ohm_m2": 12.1, "lowest_plasma_frequency_eV": 5.21, "highest_plasma_frequency_eV": 6.23, "resistivity_times_mean_free_path_along_best_axis_1e-16_ohm_m2": 11.2, "resistivity_times_mean_free_path_along_worst_axis_1e-16_ohm_m2": 14.3}, "structure": {"cell": {"a": 4.408, "c": 21.298}, "sites": [["Mg", "6c", 0, 0, 0.1279], ["Mg", "6c", 0, 0, 0.3789], ["Pt", "3a", 0, 0, 0], ["Cu", "6c", 0, 0, 0.256]], "relaxed_in": "r²SCAN", "starting_structure": "a calculated one from the Alexandria database"}, "ground_state": {"method": "r²SCAN", "program": "dft", "energy_above_hull_meV_per_atom": 106, "magnetic_order": "none"}, "notes_on_the_results": {"notes": ["The plasma frequency is 6.23 eV in the ab plane and 5.21 along c, with a root mean square of 5.91. On their own k-mesh, these sums have 0.36 states per eV and atom at the Fermi level.", "The resistivity times λ is 11.2 × 10⁻¹⁶ Ω m² in the ab plane and 14.3 along c, with a harmonic mean of 12.1."]}, "run_times": {"this_property": ["r²SCAN single point with band energies, 2 runs (7 atoms, 392 k-points): 29 s (bands at 88 k-points) and 47 s (bands at 213 k-points) on 4 vCPUs (Intel Xeon).", "r²SCAN single point with band energies, 5 runs (7 atoms, 392 k-points): from 11 s (bands at 512 k-points) to 30 s (bands at 1,248 k-points) on 16 vCPUs (Intel Xeon), summing to 1.7 min.", "BoltzTraP2, band interpolation and Boltzmann transport, 4 runs (7 atoms, 5 bands): from 9 s (88 irreducible k-points) to 17 s (1,248 irreducible k-points) on 4 vCPUs (AMD EPYC), summing to 51 s.", "Together these used 35 vCPU-minutes."]}}